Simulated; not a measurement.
{"formula": "MgIn2SnAs4", "space_group": "I-42m", "property": "point defect", "of": {"defect": "Sn vacancy"}, "method": {"name": "HSE06 supercell at one k-point, with the atoms held where r²SCAN+rVV10 left them after a search in PBEsol, and corrected for its size", "program": "VASP 6.6.1, with our DFT code for the band gap and the permittivities, our DFT code for the step to the valence-band top, and pydefect 0.10.1 for the correction", "known_error": "This sort of defect wasn't checked systematically, but donors' levels deeper than 0.1 eV were 0.3 eV from measured ones on average, and anion vacancies' 0.5 eV. Any check of this hybrid's levels against measurement, here or in the notes, used r²SCAN's step from the supercell's highest filled level to the valence-band top. None was repeated with the hybrid's own step, which is used here. That step is calculated in our DFT code, and is taken to be the same in VASP."}, "notes": ["Charges from +2 to −4 were calculated, in a supercell of 48 atoms whose images lie 11.3 Å apart. There, at one mean-value k-point, away from Γ, VASP relaxed 44 defect structures with PBEsol, and then, with r²SCAN+rVV10, the best at each charge that the defect held. A relaxation stops, often at its first step in the second functional, once it is predicted to gain under 4 meV more in the first or 8 meV in the second, and that gain is counted. One that runs out of steps may have up to 50 meV left. The size correction (after Kumagai and Oba) uses a static permittivity of 13.5 to 13.7 by axis.", "At a charge of −2 or above, the vacancy's holes can bond the anions around it in many ways. So further starting structures brought those anions together, or moved one towards the empty site. The most promising new structures, if any, were also relaxed in r²SCAN+rVV10, and count where it finds them clearly lower. A still lower one isn't ruled out."], "caution": "Some of these results are doubtful; see the notes after them.", "values": {"host_band_gap_eV": 0.92, "stable_charges": [2, 0], "transition_levels": [{"charges": "+2/0", "above_valence_band_eV": 0.55, "below_conduction_band_eV": 0.37}]}, "structure": {"cell": {"a": 6.075, "c": 12.02}, "sites": [["Mg", "2a", 0, 0, 0], ["In", "4d", 0, 0.5, 0.25], ["Sn", "2b", 0, 0, 0.5], ["As", "8i", 0.2493, 0.2493, 0.1229]], "relaxed_in": "r²SCAN+rVV10", "starting_structure": "a calculated one, made by putting other elements into a structure from the Materials Project or the Crystallography Open Database and relaxing it with the learned potential PET-OMat"}, "ground_state": {"method": "r²SCAN+rVV10", "program": "our DFT code", "energy_above_hull_meV_per_atom": 0, "magnetic_order": "none"}, "notes_on_the_results": {"notes": ["VASP then ran HSE06 on four of the defect's structures and on the perfect cell, with the atoms held. Those are the states that were stable in r²SCAN or might become so, and the hybrid hasn't tested any other charge. The valence-band top is the perfect cell's highest level, moved by HSE06's own step from its k-point to the true top, and the gap of 0.9 eV is HSE06's by our DFT code. These values leave out spin–orbit coupling, which narrows the ground state's gap by 0.10 eV. The step from the perfect cell's highest filled level to the valence-band top is 0.19 eV, by two HSE06 runs in our DFT code on r²SCAN+rVV10's structures: the perfect supercell at its one k-point, and the crystal's own cell on a k-mesh. Having only one k-point shifts that level, usually downwards through the exact exchange, and counting the step from it cancels that error.", "A hybrid can put a charge's structures and spins in another order than r²SCAN+rVV10 does, and tends to favour bonds between anions. So any other one that r²SCAN+rVV10 had relaxed was to be repeated too, if by r²SCAN+rVV10's differences of energy it would come within 0.2 eV of being stable in HSE06, within 0.5 eV at a charge that HSE06 hadn't yet run, or within 0.8 eV where it has more such bonds than r²SCAN+rVV10's choice. None came so near.", "As the Fermi level rises through the gap, the defect's charge goes from +2 to 0. (+2/0) lies 0.55 eV above the valence-band top and 0.37 eV below the conduction-band bottom. It takes more than one electron at once (negative U), and there the charge +1 lies 0.25 eV higher. No negative state was found to be stable in the gap.", "Counting from the valence-band top, the study from r²SCAN+rVV10's energies, in the same gap, has (+2/0) at 0.39 eV.", "At a charge of 0, one As atom nearby moves 2.6 Å, into the empty site, and then has 3 As at 2.49 Å. At a charge of +2, one As atom nearby moves 2.5 Å, into the empty site, and then has 3 As at 2.48 Å.", "At a charge of 0 and +2 it has in effect become As on Sn's site beside a vacancy of As. No barrier to that change was calculated, so a plain vacancy may persist, with other levels. Only the nearest neighbours are listed, so longer bonds may be left out.", "The remaining notes are on the crystal's structure and ground state.", "At its size, the gap in r²SCAN+rVV10 is typically 20 to 40% too narrow, by our tests, and can be under half the real one."]}, "run_times": {"this_property": ["Our DFT code, r²SCAN single point, 2 runs (8 atoms): 7 s (75 k-points) and 7 s (200 k-points) on 4 vCPUs.", "Our DFT code, r²SCAN single point with band energies, 3 runs (8 atoms): from 8 s (5×5×5 k-mesh, bands at 3 k-points) to 20 s (5×5×5 k-mesh, bands at 70 k-points) on 4 vCPUs, summing to 36 s.", "Our DFT code, HSE06 single point (8 atoms, 75 k-points): 20 s on 16 vCPUs (AMD EPYC).", "Our DFT code, r²SCAN DFPT Γ-point phonons, permittivity and Born charges with their ground state (8 atoms, 200 k-points, further k-points of its own for the field's response): 6 s on one H100 GPU.", "pydefect, finite-size charge corrections, 43 runs: 2 to 4 s each on 4 vCPUs, summing to 1.7 min.", "Our DFT code, HSE06 single point of the perfect supercell for the step to the valence-band top (48 atoms, 1 k-point): 12 s on 16 vCPUs (Intel Xeon).", "Our DFT code, HSE06 single point with band edges for the step to the valence-band top (8 atoms, 100 k-points): 10 s on 16 vCPUs (Intel Xeon).", "Its runs, timed or not, include those on the perfect crystal, and the semilocal search for the defect's structures."]}}